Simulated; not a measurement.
{"formula": "HfMnPt6", "space_group": "P4/mmm", "property": "magnetic moments under pressure", "method": {"name": "r²SCAN, from cells of slightly less and more volume with the shape and atoms relaxed, at 0 K", "program": "dft", "known_error": "In our tests of r²SCAN on three strongly magnetic metals, the net moment's fall with pressure was within 12% of the measured one in two of them, but three times too small in YFe₂, and in 29 crystals whose d ln m/d ln V was 1 or more, another meta-GGA found no magnetic order in half, and typically differed by a factor of two in the rest."}, "notes": ["The values leave out spin–orbit coupling.", "The remaining notes are on the crystal's structure and ground state.", "r²SCAN can give a metal moments that are too large, or that the real one lacks, and can choose the wrong order."], "structure": {"cell": {"a": 3.968, "c": 7.897}, "sites": [["Hf", "1a", 0, 0, 0], ["Mn", "1b", 0, 0, 0.5], ["Pt", "1c", 0.5, 0.5, 0], ["Pt", "1d", 0.5, 0.5, 0.5], ["Pt", "4i", 0, 0.5, 0.2526]], "relaxed_in": "r²SCAN", "starting_structure": "a calculated one from the Alexandria database"}, "values": {"log_moment_slope_with_log_volume": 0.4, "hydrostatic_bulk_modulus_GPa": 236}, "ground_state": {"method": "r²SCAN", "program": "dft", "energy_above_hull_meV_per_atom": 0, "magnetic_order": "ferromagnetic"}, "notes_on_the_results": {"notes": ["With 2% less and more volume (steps of 0.02 in ln V), and the shape and atoms relaxed, in the same magnetic order, the pressure changes by +4.96 and −4.47 GPa, which is a bulk modulus of 236 GPa. Each 1% of volume changes a by 0.34% and c by 0.32%.", "The integral of the spin density's size, which is 0.67 μB per atom, changes by −0.80% when squeezed and by +0.81% when stretched, so d ln m/d ln V is 0.40. The net moment changes by −0.036 and +0.038 μB per formula unit."]}, "run_times": {"this_property": ["r²SCAN relaxation in a fixed cell, 7 runs (8 atoms, 810 k-points, spin-polarised): from 14 s (1 step) to 24 s (3 steps) on 16 vCPUs (AMD EPYC), summing to 2.1 min."]}}